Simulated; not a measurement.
{"kind": "the pinning of a ferroelectric domain wall by a point defect", "material": "AlN", "phase": "wurtzite (P6₃mc), whose non-polar parent has flat hexagonal layers. That phase is assumed, and needn't be the stable one, nor switch in practice", "condition": "on its own relaxed lattice", "wall": "180° wall on (10-10), the zigzag inversion boundary IDB*", "defect": "Zr in place of Al, with a charge of +1", "site": "at (0.333, 0.667, 0) of the non-polar parent's cell", "method": "Plane-wave PAW DFT at 0 K, with no applied field and no zero-point energy, in our DFT code, whose builds are named with the runs below. The main method is r²SCAN+rVV10, on whose forces the structures were relaxed. The periodic cell has 432 sites and two walls, and is 24 Å long. Its vectors are held at the clean cell's, midway through a step. The defect repeats every 12.4 Å along the wall, one to 185 Å², and every energy is for that area. A uniform background balances its charge, with no correction. Its images make a charged sheet, whose field can attract a wall that is more polarisable than a domain. One wall was put at 4 places, 2.7 Å apart. At each, the defect began on its own site, wherever the switching had carried that, and its diffusion wasn't searched. Deep in a domain the defect lies 7.2 Å or more from either wall. Each time DFT relaxed it, the learned potential PET-MAD then relaxed 11 shaken copies, and DFT tried the lowest other forms that it found, and those from the wall's other places, if any. A wall's stated distance leaves out any slide or lean of under a fifth of a step. At its lowest place, the host's moves and any empty site count from a clean cell whose wall lies only about there, which can shift them by 0.1 Å or more. A climbing elastic band joins each place to the next. It began on the clean wall's path, and on another too where PET-MAD found a lower one from other orders of the moving rows. The wall was held flat, so that all the rows of atoms in one plane reverse together, and PET-MAD proposed the band's steps. A wall that moves row by row meets lower barriers. The values in r²SCAN, PBEsol, LDA and HSE06 are single points on the main method's structures, stretched to each one's own lattice, which tend to agree better than separate relaxations would. Our DFT code's energies are on a shifted 2×2×1 k-mesh, at a cutoff of 540 eV (510 in HSE06). Its search for lower electronic states was on for each of those points, which were closed shells, without spin.", "numerical_checks": "For 55 cases in AlN, GaN and ZnO, a cell of 1.5 or 2 times the area, with longer columns, changed 54 bindings by 0.012 eV on average (7% of their mean size, and 0.15 eV at most, though some under 0.04 eV rose by half or more), and one by 0.22 eV, or 46% (GaN's N vacancy with a charge of +3, which took another form in the wider cell). But the barrier through the defect, less the clean wall's, fell in 46 of the 47 that have one, on average by about 100% of its mean size, and in nine enough to change its sign. For three defects in PbTiO₃, at 2.25 times the area, those two changes were 27% and 87%. For six at HfO₂'s Pbca wall, at twice the area, they were 7% and 104%, and for a charged vacancy the second changed sign. At another of HfO₂'s (010) walls three bindings fell by 8 to 38%, most for a charged vacancy that had held the wall partway through a step. So barriers, and such bindings, hold only for the cell that is named. Other walls of fluorites, and the niobates, hadn't been compared so. In 16 cases VASP's bindings on the same structures differed by 4% on average. Three times as many shaken copies changed none of 15 defects in AlN, HfO₂ and PbTiO₃ by over 1 meV, but shakes can miss a lower form altogether. Only fluorites can have had such starts, and the method says if they did. ", "series": ["The 180° wall on (10-10), the zigzag inversion boundary IDB*, in AlN, on its own relaxed lattice, with a defect at (0.333, 0.667, 0) of the non-polar parent's cell, in a supercell of 432 sites, changing the defect", "The 180° wall on (10-10), the zigzag inversion boundary IDB*, in AlN, with Zr in place of Al, with a charge of +1, at (0.333, 0.667, 0) of the non-polar parent's cell, changing the cell's width"], "lab_check": "No measured barrier or binding energy was found, nor any directly measured wall energy, so those are unchecked. The main method met five of six marks on walls' structure and gap, which were set beforehand. At GaN's (10-10) wall one domain's Ga layers lie 7.5 pm along c from the other's N layers, against a measured 8 ± 1 (7% less), and the wall expands by 4.7 pm, against 0 ± 4, which is the miss (1.7% of the planes' spacing; Labat et al., doi:10.1021/acsnano.5b03857). That plane is lower than (11-20), as is seen. The gap there is unchanged within 0.4%, where luminescence suggests a fall of 0.55% (arXiv:1607.04036). That met its mark only barely, so small changes of a gap shouldn't be trusted. In GaN with 31% Sc, the steps between facing columns are 2% larger for the metals, and 15% smaller for N, than those imaged in a film that its authors modelled at that share (arXiv:2312.08645).", "frame": "The wall lies in the xy plane, with the domain A above it and B below, and a step moves it upwards, so that B grows. From the non-polar parent, A's cations are shifted against its anions towards +x, and B's towards −x, and at a 90° wall both towards +z as well. A row is a line of atoms along x.", "meanings": "The binding energy is how far the lowest of the wall's places lies below the defect deep in the domain that it prefers. It's about zero or negative for a defect that repels the wall. The highest climb is the largest rise from any place to a later one as the wall passes, where steps beyond those calculated are taken to have the clean barrier.", "binding_energy_eV": {"r²SCAN+rVV10": 0.037, "r²SCAN": 0.03, "PBEsol": 0.051, "LDA": 0.057, "HSE06": 0.048}, "energy_deep_in_B_less_that_deep_in_A_eV": {"r²SCAN+rVV10": 0.0, "r²SCAN": 0.0, "PBEsol": 0.0, "LDA": 0.0, "HSE06": 0.0}, "clean_wall's_barrier_eV": {"r²SCAN+rVV10": 6.034, "r²SCAN": 6.017, "PBEsol": 5.594, "LDA": 5.791, "HSE06": 5.947}, "barrier_of_the_step_through_the_defect_upwards_and_downwards_eV": {"r²SCAN+rVV10": [5.517, 5.491], "r²SCAN": [5.493, 5.474], "PBEsol": [5.094, 5.071], "LDA": [5.284, 5.25], "HSE06": [5.409, 5.384]}, "highest_climb_to_pass_the_defect_upwards_and_downwards_eV": {"r²SCAN+rVV10": [6.072, 6.071], "r²SCAN": [6.047, 6.047], "PBEsol": [5.647, 5.644], "LDA": [5.848, 5.847], "HSE06": [5.995, 5.996]}, "agreement": "The methods agree on the sign of the defect's binding energy to the wall, and span 47% of the largest value. The methods agree on the sign of the barrier of the step through the defect, as the mean of its two directions, less the clean wall's, and span 7% of the largest value. The methods agree on the sign of the highest climb to pass the defect, in the harder direction, less the clean wall's barrier, and span 48% of the largest value.", "as_the_wall_passes": {"states": ["defect deep in A", "wall 3.6 Å below the defect", "top of band 1", "wall 0.9 Å below the defect", "top of band 2", "wall 1.8 Å above the defect", "top of band 3", "wall 4.5 Å above the defect", "defect deep in B"], "energies_eV": {"r²SCAN+rVV10": [0.0, 0.017, 5.97, -0.037, 5.481, -0.011, 6.035, -0.01, 0.0], "r²SCAN": [0.0, 0.017, 5.95, -0.03, 5.463, -0.012, 6.014, -0.01, 0.0], "PBEsol": [0.0, 0.017, 5.528, -0.051, 5.044, -0.027, 5.596, -0.009, 0.0], "LDA": [0.0, 0.017, 5.724, -0.057, 5.227, -0.023, 5.791, -0.009, 0.0], "HSE06": [0.0, 0.019, 5.87, -0.048, 5.361, -0.023, 5.942, -0.01, 0.0]}}, "in_r²SCAN+rVV10": {"clean_wall_energy_mJ_per_m2": 257, "single_domain": {"lattice_Å": {"a": 3.104, "c": 4.973}, "change_of_polarisation_as_the_wall_passes_by_Berry_phases_µC_per_cm2": 269.7}, "deep_in_A": {"Zr in place of Al": {"distances_to_the_nearest_counter_ions_Å": [2.04, 2.04, 2.04, 2.07, 2.9], "Bader_charge": 2.3}, "furthest_move_of_a_host_atom": "N, by 0.18 Å"}, "deep_in_B": {"Zr in place of Al": {"distances_to_the_nearest_counter_ions_Å": [2.04, 2.04, 2.04, 2.07, 2.9], "Bader_charge": 2.3}, "furthest_move_of_a_host_atom": "N, by 0.18 Å"}, "at_the_lowest_of_the_wall's_places": {"Zr in place of Al": {"distances_to_the_nearest_counter_ions_Å": [2.03, 2.03, 2.04, 2.11, 2.71], "Bader_charge": 2.32}, "furthest_move_of_a_host_atom": "N, by 0.20 Å"}}, "from_the_last_filled_level_to_the_first_empty_one_on_the_k-mesh_deep_in_A_deep_in_B_and_at_the_lowest_place_eV": {"about": "The charged sheet bends the bands across this cell, which can narrow these by 1 eV or more, and in a squat cell its images can widen them. So they're neither the crystal's gap nor a lone defect's level.", "r²SCAN+rVV10": [4.3, 4.3, 3.92], "HSE06": [5.17, 5.17, 4.79], "with_the_walls_and_no_defect": {"r²SCAN+rVV10": 5.18, "HSE06": 5.93}}, "structure_in_r²SCAN+rVV10": {"about": "The atoms within 3.9 Å of the defect at the lowest of the wall's places, in Å from it.", "atoms": ["Zr 0.000 0.000 0.000", "N -0.439 -1.717 0.995", "N -0.439 1.717 0.995", "N 0.125 0.000 -2.031", "N 2.114 0.000 0.001", "N -2.706 0.000 0.019", "Al 2.069 0.000 -1.909", "Al -2.334 -1.624 0.942", "Al -2.334 1.625 0.942", "Al 0.204 3.180 0.032", "Al 0.204 -3.180 0.032", "Al 0.216 -1.591 2.765", "Al 0.216 1.592 2.765", "Al 2.707 1.570 0.897", "Al 2.708 -1.570 0.897", "Al -0.481 1.596 -2.798", "Al -0.481 -1.597 -2.798", "Al -2.932 0.000 -1.888", "N -0.382 0.000 3.580", "N 0.102 3.098 -1.847", "N 0.102 -3.098 -1.847", "N 2.104 -1.553 2.689", "N 2.104 1.554 2.689", "N 2.114 -3.109 0.024", "N 2.114 3.110 0.025"]}, "run_times": ["r²SCAN+rVV10 relaxation of the unit cell in our DFT code, with starts or steps proposed by the learned potential PET-MAD, and its Berry phases (4 atoms): 26 s on 8 vCPUs (AMD EPYC).", "r²SCAN+rVV10 relaxations and elastic bands of a clean wall in our DFT code, with starts or steps proposed by the learned potential PET-MAD (36 atoms): 259 s on 8 vCPUs (AMD EPYC).", "r²SCAN+rVV10 single points in our DFT code, with a search for lower electronic states (36 atoms): 39 s on 8 vCPUs (AMD EPYC).", "r²SCAN+rVV10 relaxations and elastic bands of the clean wall in the defect's cell, in our DFT code, with starts or steps proposed by the learned potential PET-MAD (432 atoms): 4,038 s on 32 vCPUs (AMD EPYC).", "r²SCAN+rVV10 relaxations of the defect with the wall at one place, in our DFT code, with starts or steps proposed by the learned potential PET-MAD, 6 runs (432 atoms): 296 to 928 s each on 16 vCPUs (AMD EPYC 9755, AMD EPYC 9R45, Intel Xeon, Intel Xeon 6975P-C).", "r²SCAN+rVV10 relaxations in our DFT code, where the defect's forms at the wall's places differed, from each other's: 10 s on 16 vCPUs (Intel Xeon).", "r²SCAN+rVV10 elastic bands of one step of the wall, in our DFT code, with starts or steps proposed by the learned potential PET-MAD, 3 runs (432 atoms): 3,680 to 11,411 s each on 16 vCPUs (AMD EPYC 9R45, Intel Xeon 6975P-C).", "r²SCAN+rVV10 single points in our DFT code, with a search for lower electronic states, 2 runs (432 atoms): 626 to 2,180 s each on 16 vCPUs (AMD EPYC, AMD EPYC 9R45).", "r²SCAN relaxation of the unit cell in our DFT code, with starts or steps proposed by the learned potential PET-MAD, and its Berry phases (4 atoms): 22 s on 8 vCPUs (AMD EPYC).", "r²SCAN single points in our DFT code, with a search for lower electronic states, 2 runs (432 atoms): 438 to 1,987 s each on 16 vCPUs (AMD EPYC).", "PBEsol relaxation of the unit cell in our DFT code, with starts or steps proposed by the learned potential PET-MAD, and its Berry phases (4 atoms): 20 s on 8 vCPUs (AMD EPYC).", "PBEsol single points in our DFT code, with a search for lower electronic states, 2 runs (432 atoms): 320 to 2,630 s each on 16 vCPUs (AMD EPYC, Intel Xeon).", "LDA relaxation of the unit cell in our DFT code, with starts or steps proposed by the learned potential PET-MAD, and its Berry phases (4 atoms): 17 s on 8 vCPUs (AMD EPYC).", "LDA single points in our DFT code, with a search for lower electronic states, 2 runs (432 atoms): 318 to 738 s each on 16 vCPUs (AMD EPYC).", "HSE06 relaxation of the unit cell in our DFT code, with starts or steps proposed by the learned potential PET-MAD (4 atoms): 19 s on 8 vCPUs (AMD EPYC).", "HSE06 single points in our DFT code, with a search for lower electronic states (432 atoms): 184 s on one H200.", "HSE06 single points in our DFT code, with a search for lower electronic states (432 atoms): 333 s on one H100."]}